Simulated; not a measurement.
{"formula": "Pt5ZnP", "space_group": "P4/mmm", "property": "surface energy and work function", "of": {"face": "(0 0 1)", "termination": "half a plane of P, with 2 Pt at 1.45 Å beneath it as cut"}, "method": {"name": "r²SCAN on a slab", "program": "dft", "known_error": "In our r²SCAN tests, work functions were 0.2 eV too low on average and up to 0.7 (37 faces of 16 crystals), and five elements' mean surface energies within 21% of measurement; compounds' are untested."}, "notes": ["The surface stress is rough: in our test on one face of a metal, it went from 0.8 to 1.9 N/m with the mesh and the thickness.", "The cut leaves half of one plane on each side, and a face that ends in a whole plane can have very different values.", "The cut breaks 26.5 Pt–P (2.43 Å) and 13.2 Pt–Pt (2.90 Å) bonds per nm², for the two new faces together.", "The slab is bare and stoichiometric. A learned potential (PET-OMat) chose its cut and starting positions, from which r²SCAN relaxed it. A reconstruction may have been missed, and no other thickness was tried.", "The values leave out spin–orbit coupling."], "values": {"surface_energy_J_per_m2": 1.43, "work_function_eV": 5.43, "tensile_surface_stress_averaged_over_directions_N_per_m": 0.9, "outer_atoms_move_out_from_slab_middle_A": {"P": -0.38}}, "structure": {"cell": {"a": 3.888, "c": 6.944}, "sites": [["Pt", "1a", 0, 0, 0], ["Pt", "4i", 0, 0.5, 0.2908], ["Zn", "1c", 0.5, 0.5, 0], ["P", "1b", 0, 0, 0.5]], "relaxed_in": "r²SCAN", "starting_structure": "a calculated one from the Materials Project", "slab": {"atoms": 28, "thickness_A": 13.9, "surface_cell": {"a": 5.5, "b": 5.5, "gamma": 90.0}}}, "ground_state": {"method": "r²SCAN", "program": "dft", "energy_above_hull_meV_per_atom": 0, "magnetic_order": "none"}, "run_times": {"this_property": ["The learned potential PET-OMat, first guess at the structure, which DFT may not use (7 atoms): 7 s on 4 vCPUs (Intel Xeon).", "The learned potential PET-OMat, screening and relaxations of candidate slabs, 3 runs (at most 112 atoms): from 42 s (1 face) to 3.5 min (13 faces) on 16 vCPUs (AMD EPYC), summing to 5.0 min.", "r²SCAN relaxation in a fixed cell, 5 runs (cell with vacuum): from 19 s (28 atoms, 49 k-points, 5 steps) to 99 s (28 atoms, 60 k-points, 8 steps) on 16 vCPUs (AMD EPYC), summing to 6.0 min.", "r²SCAN single point, 8 runs: from 18 s (14 atoms, 10×10×10 k-mesh) to 93 s (56 atoms, 49 k-points, cell with vacuum) on 16 vCPUs (AMD EPYC), summing to 6.9 min.", "r²SCAN single point, 2 runs (7 atoms): 46 s (1,904 k-points) and 70 s (1,960 k-points) on 4 vCPUs (AMD EPYC).", "Together these used 4.9 vCPU-hours.", "These runs were for 5 cuts of its faces together."]}}